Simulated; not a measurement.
{"molecule": "ReO2Cl2", "what": "The cross section and rate for the ionisation of dichlorodioxorhenium by electrons, with its polarisability, in the gas", "formula": "Cl2O2Re", "about": "Each species is calculated as one molecule in vacuum, in its lowest form found. Molecules are chosen to fill series, and some have never been made.", "series": ["The ions of MO2Cl2, in the gas", "The ions of ReOₙCl2, in the gas", "The ions of ReO2Clₙ, in the gas"], "method": {"structure": "The lowest form found of the neutral, a doublet, from starts that the learned potential OrbMol-v2 proposed. It was relaxed in ωB97X-D3(BJ), in PySCF.", "cross_section": "The binary-encounter-Bethe (BEB) model of Kim and Rudd (Phys. Rev. A 50, 3954), a formula with no fitted constant, on the binding and kinetic energies of Hartree–Fock orbitals from PySCF 2.15.1. Those are in def2-TZVP. The level with the largest share (93%) of the orbital that ωB97X-D3(BJ)'s ion lacks is moved to ωB97M-V's vertical ionisation energy, as is any that lies above that, and the others keep Hartree–Fock's energies, which are often too deep. The rates depend strongly on those levels, so they're rougher than the peak. It's the total over all the ions that a collision gives, but leaves out excitation followed by autoionisation. Orbitals of like energies are listed together. Atoms beyond Ne have that basis uncontracted, and SBKJC core potentials, after Huo and Kim (Chem. Phys. Lett. 319, 576). Ionisation from those cores is left out.", "on_G₀W₀'s_levels": "The same sum, on ωB97X-D3(BJ)'s orbitals in that basis, with their binding energies from PySCF's G₀W₀ (density-fitted, by analytic continuation), and with no level moved. Each estimates a band of the photoelectron spectrum, without spin–orbit coupling, though beyond about 20 eV a real band often breaks up into satellites. Levels that DFT puts deeper than 40 eV only keep DFT's energies, and are marked so. A level's make-up is Löwdin's, in the free atoms' orbitals. Each spin has levels of its own, which only roughly stand for the ion's multiplets.", "dipole_and_polarisability": "ωB97M-V without its VV10 term, in PySCF, with all electrons in x2c-TZVPPall and diffuse functions. The polarisability is the electronic part alone, from the dipole in small static fields."}, "checks_against_measurements": ["On 1 measured peak cross section of a transition metal's compound, BEB on Hartree–Fock's levels is off by 0.30 Å² (2.0%), but that is too few to judge. BEB on G₀W₀'s levels is off by 9.7%.", "The rates, and the cross sections away from the peak, aren't checked.", "On 23 measured first photoelectron bands of transition metals' compounds (mostly closed shells), G₀W₀ is off by a mean of 0.25 eV (2.6%) and at most 0.7 eV, which passes the limit of 5% that was set beforehand. Their deeper levels aren't checked.", "On 16 measured polarisabilities (of hydrides, halides, three metallocenes and OsO4), ωB97M-V is off by a mean of 0.31 Å³ (3.6%), which passes the limit of 6% that was set beforehand, as do its trends. It had no case like this one, so this counts as unchecked."], "doubts": ["Some of these results are doubtful; see the notes after them."], "vertical_ionisation_energy_eV": {"ωB97M-V": 9.54, "PBE0-D3(BJ)": 9.34, "r²SCAN-D4": 9.05, "B2GP-PLYP-D3(BJ)": 8.92, "CCSD(T)": 9.17}, "Hartree–Fock_orbitals_[binding_eV,kinetic_eV,electrons]": [[11.4, 49.1, 1, "moved to the ionisation energy"], [12.7, 38.9, 1], [12.9, 25.2, 1], [13.1, 29.7, 1], [13.5, 27.0, 1], [13.9, 28.7, 3], [14.4, 26.5, 1], [14.7, 59.9, 1], [15.1, 37.3, 2], [15.3, 62.5, 1], [15.6, 30.7, 1], [16.3, 32.0, 1], [16.7, 35.2, 1], [16.8, 53.3, 1], [17.1, 42.8, 1], [17.2, 51.7, 1], [18.0, 53.9, 2], [18.4, 60.7, 2], [18.8, 59.2, 1], [18.9, 51.0, 1], [30.4, 16.0, 4], [35.0, 82.3, 1], [36.1, 81.7, 2], [37.1, 81.6, 1], [61.7, 53.9, 2], [63.4, 52.7, 1], [64.8, 53.1, 3], [106.2, 39.8, 2], [562.1, 794.7, 4]], "BEB_cross_section_Å²": {"10 eV": 0.025, "12 eV": 0.141, "15 eV": 0.717, "20 eV": 3.05, "30 eV": 6.92, "50 eV": 10.5, "70 eV": 11.5, "100 eV": 11.5, "200 eV": 9.59, "500 eV": 5.84, "1000 eV": 3.59}, "its_peak": {"eV": 85, "Å²": 11.6}, "BEB_rate_coefficient_for_Maxwellian_electrons_m³_per_s": {"kT = 2 eV": {"value": 1.3e-16, "with_the_methods'_highest_and_lowest_ionisation_energies": [1.3e-16, 1.6e-16]}, "kT = 3 eV": {"value": 1.3e-15, "with_the_methods'_highest_and_lowest_ionisation_energies": [1.3e-15, 1.4e-15]}, "kT = 5 eV": {"value": 1.1e-14, "with_the_methods'_highest_and_lowest_ionisation_energies": [1.1e-14, 1.1e-14]}, "kT = 10 eV": {"value": 6.7e-14, "with_the_methods'_highest_and_lowest_ionisation_energies": [6.7e-14, 6.8e-14]}}, "on_G₀W₀'s_levels": {"G₀W₀_levels_[binding_eV,kinetic_eV,electrons,make-up]": [[9.3, 51.1, 1, "44% Re 5d, 35% Cl 3p"], [12.0, 27.9, 1, "93% Cl 3p"], [12.4, 30.3, 3, "86% Cl 3p"], [12.6, 45.0, 2, "52% Cl 3p, 48% O 2p"], [13.1, 38.3, 1, "59% Cl 3p, 37% O 2p"], [13.1, 50.1, 2, "60% O 2p, 38% Cl 3p"], [13.3, 43.3, 1, "53% O 2p, 44% Cl 3p"], [13.4, 41.6, 2, "51% Cl 3p, 46% O 2p"], [14.4, 31.4, 1, "63% Cl 3p"], [14.8, 45.8, 1, "42% O 2p, 35% Cl 3p"], [14.9, 31.5, 1, "67% Cl 3p"], [15.1, 47.9, 1, "45% Re 5d, 29% O 2p"], [15.2, 39.9, 2, "37% Cl 3p, 36% Re 5d"], [15.5, 48.4, 2, "48% O 2p, 42% Re 5d"], [15.9, 57.4, 3, "54% O 2p, 31% Re 5d"], [16.2, 52.9, 1, "51% O 2p, 37% Re 5d"], [25.8, 16.2, 4, "90% Cl 3s"], [29.6, 84.9, 2, "83% O 2s"], [30.2, 80.9, 2, "78% O 2s"], [56.5, 53.6, 4, "98% Re 5p", "DFT's"], [57.3, 52.8, 2, "94% Re 5p", "DFT's"], [94.9, 40.4, 2, "97% Re 5s", "DFT's"], [525.2, 793.9, 4, "100% O 1s", "DFT's"]], "BEB_cross_section_Å²": {"10 eV": 0.0398, "12 eV": 0.159, "15 eV": 1.25, "20 eV": 4.37, "30 eV": 8.76, "50 eV": 12.6, "70 eV": 13.7, "100 eV": 13.6, "200 eV": 11.1, "500 eV": 6.69, "1000 eV": 4.1}, "its_peak": {"eV": 81, "Å²": 13.8}, "BEB_rate_coefficient_for_Maxwellian_electrons_m³_per_s": {"kT = 2 eV": 2e-16, "kT = 3 eV": 1.9e-15, "kT = 5 eV": 1.5e-14, "kT = 10 eV": 8.6e-14}, "agreement": "Its first level, at 9.30 eV, is 2% below ωB97M-V's vertical ionisation energy without its spin–orbit shift. Its peak is 18% above that on Hartree–Fock's levels, and its rate at kT = 3 eV is 49% above theirs."}, "in_ωB97M-V": {"dipole_moment_D": 0.56, "mean_polarisability_Å³": 10.6}, "atoms_in_ωB97X-D3(BJ)_Å": "Re 0.000 0.000 0.000; O 0.439 -1.508 -0.597; O -1.636 0.237 0.305; Cl 0.803 1.632 -1.309; Cl 1.225 0.524 1.801", "notes_on_the_results": {"doubts": ["ωB97M-V is 0.37 eV from CCSD(T) for the vertical ionisation energy, so the main value is unsure."]}, "run_times": ["ωB97X-D3(BJ) relaxations of a neutral species, with its vibrations, and its single points in four functionals and with spin–orbit coupling, and its ions at that structure, its Hartree–Fock orbitals and its dipole in small fields, in PySCF (5 atoms): 722 s on 8 vCPUs (AMD EPYC).", "ωB97X-D3(BJ) single points of a neutral and its cation, with the neutral's Hartree–Fock orbitals and G0W0 levels, in PySCF (5 atoms): 100 s on 4 vCPUs (AMD EPYC)."]}